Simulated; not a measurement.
{"formula": "LaHBr2", "space_group": "P6_3/mmc", "property": "one free layer's structure and bands, and the energy to peel it off the crystal", "method": {"name": "r²SCAN+rVV10, with HSE06 for the gap that is marked so", "program": "dft", "known_error": "In our tests its exfoliation energies lay within the wide scatter of measurements for three crystals and 35% under the one measurement for a fourth, the gaps of 11 monolayers were on average a fifth narrower than tunnelling spectra give on a substrate (which itself narrows them), and the ionisation energies of three dichalcogenides were within 0.15 eV of the usual values on a substrate, so that with the narrow gaps their affinities came out 0.4 to 0.6 eV too large, while wide-gap BN's ionisation energy was 1.5 eV too small. Those tests were all without HSE06."}, "notes": ["Here k is in the reciprocal vectors of the layer's cell.", "The layer's values leave out spin–orbit coupling.", "The shortest contact between the crystal's layers is Br–Br.", "The layer was relaxed with about 14 Å of vacuum between its images, keeping its symmetry, and wasn't tested for distortions or unstable vibrations. Its cell is converged to about 0.3% by its stress, with any steps made between relaxations in fixed cells.", "The space group and the ground state are the bulk crystal's, as are the sizes of the errors in the later notes, though their warnings about the method hold for the layer too.", "The remaining notes are on the crystal's structure and ground state.", "The gap of a halide in r²SCAN+rVV10 is typically 25 to 35% too narrow, by our tests."], "caution": "Some of these results are doubtful; see the notes after them.", "structure": {"free_layer": {"layer_group_in_its_standard_setting": "p-6m2", "cell": {"a": 4.096, "b": 4.096, "gamma": 120.0}, "columns": ["element", "x", "y", "height_Å"], "atoms": [["La", 0.6667, 0.3333, 0.0], ["H", 0.3333, 0.6667, 0.0], ["Br", 0.0, 0.0, -1.953], ["Br", 0.0, 0.0, 1.953]], "relaxed_in": "r²SCAN+rVV10"}, "bulk_crystal": {"cell": {"a": 4.096, "c": 13.96}, "sites": [["La", "2b", 0, 0, 0.25], ["H", "2c", "1/3", "2/3", 0.25], ["Br", "4f", "1/3", "2/3", 0.6103]], "relaxed_in": "r²SCAN+rVV10", "starting_structure": "a calculated one from the Materials Project"}}, "values": {"exfoliation_energy_meV_per_Å2": 12.5, "exfoliation_energy_meV_per_atom": 45, "layer_band_gap_eV": 4.36, "layer_gap_is_direct": null, "layer_least_direct_gap_eV": 4.46, "layer_least_direct_gap_at": "a point 0.2 of the way from Γ to K", "layer_band_gap_hse06_eV": 5.16, "layer_ionisation_energy_eV": 7.5, "layer_electron_affinity_eV": 3.14, "layer_magnetic_order": "none", "layer_thickness_between_outermost_nuclei_Å": 3.91, "layer_strain_when_freed_percent": 0.0, "layer_spacing_in_the_crystal_Å": 6.98, "shortest_contact_between_layers_Å": 3.88}, "ground_state": {"method": "r²SCAN+rVV10", "program": "dft", "energy_above_hull_meV_per_atom": 0, "magnetic_order": "none"}, "notes_on_the_results": {"notes": ["The layer's gap comes out indirect, with its valence top at a point near k = (0.1, 0.08) and its conduction bottom at Γ, but by under 0.1 eV, too little for the method to settle.", "In HSE06, by the DFT code, at the same positions and without spin–orbit coupling, the layer's gap is 5.16 eV, indirect by 0.18 eV. The crystal's gap in HSE06 is 4.90 eV."]}, "run_times": {"this_property": ["r²SCAN+rVV10 single point, 6 runs: from 6 s (4 atoms, 36 k-points, cell with vacuum) to 9 s (8 atoms, 72 k-points) on 4 vCPUs (AMD EPYC), summing to 45 s.", "r²SCAN+rVV10 relaxation in a fixed cell, 2 runs: 8 s (8 atoms, 72 k-points, 2 steps) and 12 s (4 atoms, 36 k-points, cell with vacuum, 3 steps) on 4 vCPUs (AMD EPYC).", "r²SCAN+rVV10 single point with band energies, 3 runs (4 atoms, 36 k-points, cell with vacuum): from 8 s (bands at 14 k-points) to 13 s (bands at 47 k-points) on 4 vCPUs (AMD EPYC), summing to 32 s.", "HSE06 single point with band energies, 2 runs (50 k-points): 13 s (8 atoms, bands at 4 k-points) and 18 s (4 atoms, bands at 6 k-points, cell with vacuum) on 16 vCPUs (AMD EPYC).", "Together these used 15 vCPU-minutes."]}}